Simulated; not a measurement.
{"reaction": "IrCp(CO)(PF3) → IrCp(CO) + PF3", "what": "Loss of PF3 from carbonyl(cyclopentadienyl)(trifluorophosphine)iridium as a neutral molecule, in the gas", "ligands": {"Cp": "cyclopentadienyl", "CO": "carbonyl", "PF3": "trifluorophosphine"}, "about": "Each species is calculated as one uncharged molecule in vacuum, in its lowest form found, whatever its form in a real solid, liquid or vapour. Molecules are chosen to fill series, and some have never been made.", "series": ["Loss of PF3 from MCp(CO)(PF3) as a neutral molecule, in the gas", "Loss of L from IrCp(CO)L as a neutral molecule, in the gas"], "method": {"program": "The DFT code, in Gaussian basis sets, with all electrons and scalar relativity (X2C).", "structures": "Shapes, conformers and spins were searched with the learned potential OrbMol-v2. The lowest few of each spin were then relaxed in PBE0-D3(BJ), which also gave the harmonic vibrations. That used x2c-TZVPPall on C and H, and the energies' basis on other atoms.", "energies": "Single points on those structures, each with a search for lower electronic states, in x2c-TZVPPall (quadruple zeta from K on) with added diffuse functions, and with no counterpoise correction. Open shells are unrestricted, and so is a singlet where that lowers it. Each species has the spin that is lowest in ωB97M-V, which is the main method. ωB97M(2) is a double hybrid. Its second-order term can fail badly for a partly filled d shell, above all in the first row.", "CCSD(T)": "On restricted Hartree–Fock orbitals, in x2c-TZVPPall, plus MP2's change on going to x2c-QZVPPall with added diffuse functions. Hf to Hg instead have cc-pwCVTZ-PP and cc-pwCVQZ-PP, with core potentials. The valence is correlated, with any shells just under it, and the rest is frozen. It isn't extrapolated to a complete basis.", "thermal_terms": "An ideal gas at 1 bar, of rigid rotors with PBE0-D3(BJ)'s unscaled harmonic vibrations. The entropy of modes under about 100 cm⁻¹ is damped by Grimme's formula. Only one conformer counts, so entropies and free energies of floppy molecules are rough. All the methods share these terms, and the spin–orbit shift.", "charges_and_bond_orders": "Intrinsic charges and spin populations come from the DFT code's own form of intrinsic atomic orbitals, and bond orders are Wiberg–Mayer indices in similar orbitals.", "spin_orbit_coupling": "Its shift is that of self-consistent two-component PBE0, in a triple-zeta basis with spin–orbit core potentials on heavy atoms. A light degenerate radical has its first-order lowering instead, and a free F, Cl or Br atom has its hydride's shift plus that lowering (an atom's from the DFT code's built-in PBE atom)."}, "check_against_measurements": "This reaction counts as unchecked, as the check had too few cases like it. On 25 measured binding enthalpies of neutral ligands (mostly CO on transition metals, and amines and ethers on group 13), ωB97M-V is off by a mean of 13 kJ/mol (12%), and misses the marks that were set beforehand.", "check_of_the_search": "Of 139 random reactions that were searched again, with 2.5 times the effort and other random starts, 0 of 263 species and 2 of 32 saddles came out over 4 kJ/mol lower. The largest fall in a barrier was 41 kJ/mol (13%). The reaction enthalpies moved by a mean of 0.1 kJ/mol (0.04%). That leaves out 1 whose repeat hadn't ended.", "doubts": ["Some of these results are doubtful; see the notes after them."], "products_less_reactants": {"enthalpy_at_298_K_kJ_per_mol": {"ωB97M-V": 281.2, "PBE0-D3(BJ)": 291.6, "r²SCAN-D4": 287.7, "ωB97M(2)": 304.7, "CCSD(T)": 296.6}, "agreement": "The 5 values agree on its sign. They span 23 kJ/mol, or 8% of ωB97M-V's.", "its_parts_kJ_per_mol": {"ωB97M-V electronic energy": 299.2, "spin–orbit shift": -9.2, "PBE0-D3(BJ) zero-point energy": -9.7, "heating to 298 K": 0.9}, "PBE0-D3(BJ)_entropy_at_298_K_J_per_mol_K": 188, "ωB97M-V_Gibbs_energy_at_1_bar_kJ_per_mol": {"298 K": 225, "500 K": 186, "700 K": 147}, "D3(BJ)_dispersion's_part_of_PBE0's_value_kJ_per_mol": 16.4}, "the_broken_bond_in_PBE0-D3(BJ)": {"ligand": "PF3", "distances_Å": {"Ir–P": 2.129}, "bond_order": 0.97, "relaxed_force_constant_N_per_m": 360, "ligand's_intrinsic_charge_e": 0.12, "ligand's_Bader_charge_e": 0.08, "electronic_energy_to_part_the_unrelaxed_fragments_kJ_per_mol": 315, "their_relaxation_afterwards_kJ_per_mol": {"the rest": -5, "the ligand": -1}}, "ceilings_on_the_rate": {"method": "A rough ceiling, as no path was searched: the equilibrium constant, times the rate at which the two products would rejoin if every collision of hard spheres 5 Å across did so, and at most kT/h. A barrier to rejoining, a change of spin or the need to line up makes the real rate lower, perhaps by powers of ten. It's the forward rate alone, in the high-pressure limit, so a small molecule at a reactor's pressure can be far slower, and a surface far faster. The rates aren't checked against measurements, and an error of 10 kJ/mol changes one 8-fold at 300 °C. The methods share their entropies, whose error can be tenfold too, and isn't in the spread.", "200 °C": {"log10_of_the_rate_per_s": {"ωB97M-V": -11.4, "PBE0-D3(BJ)": -12.6, "r²SCAN-D4": -12.1, "ωB97M(2)": -14.0, "CCSD(T)": -13.1}, "spread_across_methods_in_powers_of_ten": 2.6, "in_ωB97M-V": {"set_by": "the products' parting", "ΔH_kJ_per_mol": 279, "log10_of_the_prefactor_of_exp(−ΔH/RT)_per_s": 19.4}}, "300 °C": {"log10_of_the_rate_per_s": {"ωB97M-V": -6.0, "PBE0-D3(BJ)": -6.9, "r²SCAN-D4": -6.6, "ωB97M(2)": -8.1, "CCSD(T)": -7.4}, "spread_across_methods_in_powers_of_ten": 2.1, "in_ωB97M-V": {"set_by": "the products' parting", "ΔH_kJ_per_mol": 278, "log10_of_the_prefactor_of_exp(−ΔH/RT)_per_s": 19.4}}, "400 °C": {"log10_of_the_rate_per_s": {"ωB97M-V": -2.2, "PBE0-D3(BJ)": -3.0, "r²SCAN-D4": -2.7, "ωB97M(2)": -4.0, "CCSD(T)": -3.4}, "spread_across_methods_in_powers_of_ten": 1.8, "in_ωB97M-V": {"set_by": "the products' parting", "ΔH_kJ_per_mol": 277, "log10_of_the_prefactor_of_exp(−ΔH/RT)_per_s": 19.3}}}, "species": [{"species": "IrCp(CO)(PF3)", "name": "carbonyl(cyclopentadienyl)(trifluorophosphine)iridium", "formula": "C6H5F3IrOP", "spin": "singlet", "spins_tried": ["singlet", "triplet"], "starts_relaxed": {"by the learned potential": 30, "by DFT, until clearly higher": 6}, "in_PBE0-D3(BJ)": {"bonds_to_the_centre": [{"ligand": "Cp", "count": 1, "binds": "by 5 of its 5 possible donor atoms", "distances_Å": {"Ir–C": [2.233, 2.25, 2.273, 2.277, 2.282]}, "sum_of_those_bonds'_orders": 1.06, "ligand's_intrinsic_charge_e": -0.37}, {"ligand": "CO", "count": 1, "distances_Å": {"Ir–C": 1.841}, "bond_order": 1.15, "relaxed_force_constant_N_per_m": 449, "ligand's_intrinsic_charge_e": -0.16}, {"ligand": "PF3", "count": 1, "distances_Å": {"Ir–P": 2.129}, "bond_order": 0.97, "relaxed_force_constant_N_per_m": 360, "ligand's_intrinsic_charge_e": 0.12}], "angles_degrees": {"C–Ir–Cp": [136], "C–Ir–P": [89], "Cp–Ir–P": [135]}, "centre's_charge_e": {"intrinsic": 0.4, "Bader": 0.27}, "dipole_moment_D": 3.85, "highest_filled_level_eV": -6.16, "orbital_gap_eV": 5.34, "zero_point_energy_kJ_per_mol": 274.1, "entropy_at_298_K_J_per_mol_K": 462, "strongest_harmonic_infrared_bands_[cm⁻¹,km/mol]": [[548, 101], [872, 204], [896, 326], [914, 320], [2102, 920]], "atoms_Å": "Ir 0.000 0.000 0.000; C -0.504 1.537 1.596; C -1.715 0.923 1.125; C -1.686 -0.451 1.463; C -0.424 -0.701 2.077; C 0.285 0.538 2.199; H -0.248 2.580 1.501; H -2.524 1.435 0.628; H -2.457 -1.177 1.267; H -0.086 -1.654 2.451; H 1.255 0.672 2.648; C 0.018 0.784 -1.665; O 0.019 1.282 -2.699; F 2.681 -1.753 -0.062; P 1.295 -1.514 -0.749; F 0.838 -3.010 -0.703; F 1.783 -1.479 -2.225"}}, {"species": "IrCp(CO)", "name": "carbonyl(cyclopentadienyl)iridium", "formula": "C6H5IrO", "spin": "triplet", "⟨S²⟩_in_ωB97M-V": 2.006, "spins_tried": ["singlet", "triplet"], "electronic_energies_of_other_low_spins_over_this_one_kJ_per_mol": {"broken-symmetry singlet (a mixture of spins, with ⟨S²⟩ = 0.63 in ωB97M-V)": {"ωB97M-V": 8.4, "PBE0-D3(BJ)": 7.5, "r²SCAN-D4": 9.2, "ωB97M(2)": 5.5}}, "starts_relaxed": {"by the learned potential": 82, "by DFT, until clearly higher": 2}, "in_PBE0-D3(BJ)": {"bonds_to_the_centre": [{"ligand": "Cp", "count": 1, "binds": "by 5 of its 5 possible donor atoms", "distances_Å": {"Ir–C": [2.229, 2.241, 2.242, 2.26, 2.26]}, "sum_of_those_bonds'_orders": 1.54, "ligand's_intrinsic_charge_e": -0.31}, {"ligand": "CO", "count": 1, "distances_Å": {"Ir–C": 1.846}, "bond_order": 1.23, "relaxed_force_constant_N_per_m": 412, "ligand's_intrinsic_charge_e": -0.17}], "angles_degrees": {"C–Ir–Cp": [141]}, "centre's_charge_e": {"intrinsic": 0.48, "Bader": 0.36}, "centre's_intrinsic_spin_population": 1.3, "dipole_moment_D": 3.27, "highest_filled_level_eV": -5.59, "orbital_gap_eV": 2.76, "zero_point_energy_kJ_per_mol": 241.9, "entropy_at_298_K_J_per_mol_K": 377, "strongest_harmonic_infrared_bands_[cm⁻¹,km/mol]": [[531, 17], [543, 12], [825, 65], [1023, 26], [2082, 1202]], "atoms_Å": "Ir 0.000 0.000 0.000; C 2.228 -0.115 0.357; C 1.585 -1.145 1.095; C 0.714 -0.533 2.043; C 0.826 0.880 1.889; C 1.759 1.138 0.847; H 2.937 -0.258 -0.443; H 1.730 -2.204 0.956; H 0.101 -1.047 2.766; H 0.293 1.625 2.457; H 2.049 2.111 0.486; C -0.408 0.523 -1.723; O -0.599 0.874 -2.799"}}, {"species": "PF3", "name": "phosphorus trifluoride", "formula": "F3P", "smiles": "FP(F)F", "spin": "singlet"}], "notes_on_the_results": {"doubts": ["In ωB97M-V the broken-symmetry singlet (a mixture of spins, with ⟨S²⟩ = 0.63 in ωB97M-V) of IrCp(CO) is only 8 kJ/mol higher, which is too little to be sure of its spin."]}, "run_times": ["search over shapes, conformers and spins, with the learned potential OrbMol-v2, 3 runs (4 to 17 atoms): 13 to 153 s each on 4 vCPUs (AMD EPYC, Intel Xeon).", "PBE0-D3(BJ) relaxations and vibrations, in the DFT code, 2 runs (13 to 17 atoms): 584 to 1,958 s each on 8 vCPUs (AMD EPYC).", "single points in four functionals, with PBE0's charges and bond orders, in the DFT code, 3 runs (13 to 17 atoms): 211 to 322 s each on 8 vCPUs (AMD EPYC).", "PBE0-D3(BJ) relaxations and vibrations, in the DFT code (4 atoms): 23 s on 4 vCPUs (AMD EPYC).", "single points in four functionals, with PBE0's charges and bond orders, in the DFT code (4 atoms): 13 s on 4 vCPUs (AMD EPYC).", "PBE0 single points without and with spin–orbit coupling, in the DFT code (17 atoms): 24 s on 8 vCPUs (AMD EPYC).", "CCSD(T) in a triple-zeta basis, and MP2 in a quadruple-zeta one, in the DFT code (17 atoms): 34 s on one H200.", "PBE0 single points without and with spin–orbit coupling, in the DFT code, 2 runs (4 to 13 atoms): 4 to 84 s each on 4 vCPUs (AMD EPYC).", "CCSD(T) in a triple-zeta basis, and MP2 in a quadruple-zeta one, in the DFT code, in which at least one calculation stopped for want of memory (13 atoms): 195 s on 16 vCPUs (AMD EPYC).", "CCSD(T) in a triple-zeta basis, and MP2 in a quadruple-zeta one, in the DFT code (13 atoms): 778 s on 32 vCPUs (AMD EPYC).", "CCSD(T) in a triple-zeta basis, and MP2 in a quadruple-zeta one, in the DFT code (4 atoms): 8 s on 4 vCPUs (AMD EPYC).", "PBE0-D3(BJ) single points of the two unrelaxed fragments, in the DFT code (13 atoms): 15 s on 8 vCPUs (AMD EPYC)."]}